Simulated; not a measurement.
{"material": "amorphous Hf₀.₇Ga₀.₃O₁.₈₅ on In₂AsP", "family": "amorphous insulators on silicon, germanium and other cubic channels", "design": {"channel": "In2AsP", "host": "Hf", "guest": "Ga", "share": 0.3, "nitrogen": 0}, "what": "one periodic stack of amorphous Hf₀.₇Ga₀.₃O₁.₈₅ and In₂AsP(001), with two interfaces", "formula": "Ga16Hf37In48As20O110P20", "method": "A stack is periodic, with two abrupt interfaces on In₂AsP(001), and has no native oxide, interlayer, hydrogen or fixed charge. Both of the channel's faces end in In. The insulator has just enough extra anions to take the electrons of the faces' cut bonds. The channel is an unstrained, ordered cell of eight atoms, and not a random alloy. The insulator was melted and quenched between the faces by the learned potential PET-MAD, with every mass set to 25 u, under restraints that keep the channel whole, its back bonds free of anions, the anions apart and the film unpolarised. Then r²SCAN relaxed it for up to about eight steps at one k-point, with the channel's inner planes held, and lined up the two sides by the potentials at their atoms. The insulator's edges are medians over 6 cells of the glass alone, which PET-MAD quenched and r²SCAN relaxed. They are from PBE0 with 1/ε∞ of exact exchange, in one snapshot of PET-MAD's zero-point and 300 K vibrations. The channel's edges are HSE06's at r²SCAN's lattice, with the valence edge raised as spin–orbit coupling raises r²SCAN's. The code is our DFT code, but for the channel's lattice and spin–orbit shift and the glass's ε∞, which are VASP's.", "check_against_measurements": {"summary": "This method failed its check, against internal photoemission from one group on 12 channels and photoemission from seven groups on silicon. Between channels, a change in the insulator's conduction edge over the channel's valence edge was 0.68 eV off (root mean square), where 0.5 was allowed and predicting no change gives 0.70. A change of insulator was 0.69 eV off for electrons, against 0.64, and 0.87 for holes, against 0.92. Without silica, both were about twice as far off as predicting no change. Against internal photoemission, the conduction edges of insulators other than silica lay 0.5 eV too low on silicon, on average, and 0.5 eV too high on germanium. Barriers for holes were 0.7 eV too high on average, and Al₂O₃'s and HfO₂'s on silicon 0.9 to 2.3 eV too high. Nine of the alloy channels weren't compared, SiGe among them. The channel's gap, which the barrier for electrons subtracts, is unchecked, as are the density, the permittivity and the bonds.", "properties": {}}, "caveats": ["The potential feels no long-range field, and it sets where the ions near the interface end up, and so the interface's dipole. Melting eight pairs again in r²SCAN moved their mean barriers by up to 0.7 eV, and the standard errors leave that out.", "A stack has a gap if r²SCAN gives it over 0.3 eV at its one k-point. The others are averaged in, and the mean is unsound if they are the majority.", "By our own rule, a cell is partly crystallised if its cations' strongest Bragg peak is over half a perfect crystal's. Glassy ones have 0.15 to 0.4 of it, and some lie between.", "The hybrid's gaps of these glasses can miss those of real films by about 2 eV either way. Silica's is 9.9 eV against a measured 8.9 (Afanas'ev and Stesmans, 2000)."], "this_stack": {"electron_barrier_ev": 2.739, "hole_barrier_ev": 2.485, "r2scan_gap_at_one_k_point_ev": 1.443}, "mean_of_all_stacks": {"electron_barrier_ev": 2.627, "hole_barrier_ev": 2.598, "percent_with_a_gap": 100.0}, "partly_crystallised": false, "strongest_bragg_peak_of_the_cations": 0.273, "mean_atom_of_the_channel_faces": {"bonds_to_insulator_anions": 2.375, "bonds_to_insulator_cations": 0.312, "bonds_along_the_face": 0.0, "share_with_under_four_bonds": 0.0}, "largest_force_left_ev_angstrom": 0.105, "quench_ps": 14.1, "structure_from_learned_potential": {"lattice_angstrom": [[12.012, 0.0, 0.0], [0.0, 12.012, 0.0], [0.0, 0.0, 32.25]], "sites_fractional": [["In", 0.0284, 0.0315, 0.4726], ["In", 0.2686, 0.2688, 0.4645], ["In", 0.0177, 0.4986, 0.4664], ["In", 0.2351, 0.7342, 0.4677], ["In", 0.5171, 0.0187, 0.4684], ["In", 0.7538, 0.2421, 0.4578], ["In", 0.4881, 0.5261, 0.4695], ["In", 0.7246, 0.7656, 0.4649], ["P", 0.1313, 0.3767, 0.4159], ["As", 0.3853, 0.1324, 0.4187], ["P", 0.1209, 0.8761, 0.4237], ["As", 0.3716, 0.6349, 0.4152], ["P", 0.6247, 0.388, 0.4258], ["As", 0.8944, 0.1231, 0.4172], ["P", 0.6178, 0.8865, 0.4145], ["As", 0.8741, 0.6307, 0.4267], ["In", 0.0119, 0.2564, 0.3703], ["In", 0.247, 0.999, 0.3749], ["In", 0.0026, 0.7507, 0.375], ["In", 0.2473, 0.5024, 0.3709], ["In", 0.5123, 0.2583, 0.373], ["In", 0.7497, 0.0026, 0.3717], ["In", 0.5067, 0.7541, 0.3704], ["In", 0.7511, 0.5054, 0.3755], ["P", 0.125, 0.125, 0.3259], ["As", 0.375, 0.375, 0.3259], ["P", 0.125, 0.625, 0.3259], ["As", 0.375, 0.875, 0.3259], ["P", 0.625, 0.125, 0.3259], ["As", 0.875, 0.375, 0.3259], ["P", 0.625, 0.625, 0.3259], ["As", 0.875, 0.875, 0.3259], ["In", 0.004, 0.0, 0.2793], ["In", 0.246, 0.25, 0.2793], ["In", 0.004, 0.5, 0.2793], ["In", 0.246, 0.75, 0.2793], ["In", 0.504, 0.0, 0.2793], ["In", 0.746, 0.25, 0.2793], ["In", 0.504, 0.5, 0.2793], ["In", 0.746, 0.75, 0.2793], ["P", 0.125, 0.375, 0.2328], ["As", 0.375, 0.125, 0.2328], ["P", 0.125, 0.875, 0.2328], ["As", 0.375, 0.625, 0.2328], ["P", 0.625, 0.375, 0.2328], ["As", 0.875, 0.125, 0.2328], ["P", 0.625, 0.875, 0.2328], ["As", 0.875, 0.625, 0.2328], ["In", 0.004, 0.25, 0.1862], ["In", 0.246, 0.0, 0.1862], ["In", 0.004, 0.75, 0.1862], ["In", 0.246, 0.5, 0.1862], ["In", 0.504, 0.25, 0.1862], ["In", 0.746, 0.0, 0.1862], ["In", 0.504, 0.75, 0.1862], ["In", 0.746, 0.5, 0.1862], ["P", 0.125, 0.125, 0.1397], ["As", 0.375, 0.375, 0.1397], ["P", 0.125, 0.625, 0.1397], ["As", 0.375, 0.875, 0.1397], ["P", 0.625, 0.125, 0.1397], ["As", 0.875, 0.375, 0.1397], ["P", 0.625, 0.625, 0.1397], ["As", 0.875, 0.875, 0.1397], ["In", 0.9977, 0.005, 0.0921], ["In", 0.2442, 0.2557, 0.0925], ["In", 0.007, 0.502, 0.0907], ["In", 0.2461, 0.747, 0.0941], ["In", 0.5046, 0.0049, 0.0927], ["In", 0.7441, 0.2499, 0.0918], ["In", 0.5039, 0.5013, 0.0932], ["In", 0.7526, 0.745, 0.0925], ["P", 0.1425, 0.3901, 0.043], ["As", 0.3827, 0.1407, 0.0458], ["P", 0.1236, 0.8722, 0.0504], ["As", 0.3716, 0.622, 0.0458], ["P", 0.6248, 0.3804, 0.0461], ["As", 0.8676, 0.1273, 0.0425], ["P", 0.6355, 0.8837, 0.0495], ["As", 0.8687, 0.6139, 0.0417], ["In", 0.0095, 0.262, 0.0059], ["In", 0.2491, 0.0021, 0.0101], ["In", 0.9865, 0.7642, 0.0052], ["In", 0.2715, 0.5027, 0.9876], ["In", 0.4883, 0.2846, 0.998], ["In", 0.7433, 0.9922, 0.9942], ["In", 0.5158, 0.7496, 0.0107], ["In", 0.7417, 0.4807, 0.9906], ["O", 0.6992, 0.0882, 0.8612], ["O", 0.0288, 0.151, 0.8521], ["O", 0.021, 0.704, 0.55], ["O", 0.3705, 0.3437, 0.7647], ["O", 0.9823, 0.1469, 0.5233], ["O", 0.8904, 0.4674, 0.8916], ["O", 0.4134, 0.2307, 0.5925], ["O", 0.6477, 0.083, 0.5655], ["O", 0.1156, 0.835, 0.7965], ["O", 0.0504, 0.316, 0.789], ["O", 0.3675, 0.4096, 0.4903], ["Ga", 0.435, 0.9115, 0.9383], ["Ga", 0.7214, 0.9937, 0.5213], ["O", 0.2027, 0.0593, 0.583], ["O", 0.1963, 0.0955, 0.4843], ["Ga", 0.6385, 0.63, 0.9246], ["Hf", 0.6211, 0.2234, 0.6978], ["Ga", 0.5016, 0.115, 0.5672], ["Hf", 0.1882, 0.6211, 0.6992], ["Hf", 0.1269, 0.0933, 0.7038], ["Hf", 0.9908, 0.8491, 0.8401], ["O", 0.8099, 0.1534, 0.7124], ["Ga", 0.0352, 0.2935, 0.5304], ["Hf", 0.3997, 0.2802, 0.8267], ["O", 0.8261, 0.8867, 0.4954], ["Hf", 0.2717, 0.8727, 0.7781], ["O", 0.4398, 0.9245, 0.7605], ["Ga", 0.9593, 0.9135, 0.9336], ["O", 0.5855, 0.8984, 0.5146], ["Hf", 0.2665, 0.975, 0.8727], ["Ga", 0.4166, 0.3664, 0.6238], ["O", 0.2868, 0.1202, 0.6716], ["O", 0.4376, 0.0246, 0.8997], ["O", 0.4902, 0.323, 0.6755], ["O", 0.4203, 0.437, 0.8468], ["O", 0.6597, 0.9975, 0.9365], ["O", 0.7731, 0.3759, 0.8161], ["Ga", 0.3476, 0.5589, 0.8267], ["O", 0.9181, 0.3723, 0.7153], ["O", 0.8735, 0.8849, 0.9796], ["Hf", 0.9289, 0.8389, 0.5481], ["O", 0.8386, 0.2506, 0.892], ["O", 0.2143, 0.4664, 0.7197], ["O", 0.8067, 0.9168, 0.66], ["O", 0.7224, 0.6119, 0.7906], ["O", 0.5647, 0.6589, 0.5738], ["O", 0.9345, 0.3834, 0.6321], ["Hf", 0.8519, 0.0505, 0.7602], ["Hf", 0.2575, 0.4843, 0.5305], ["O", 0.3443, 0.891, 0.6588], ["O", 0.3866, 0.6174, 0.5285], ["O", 0.6452, 0.6964, 0.6668], ["O", 0.8423, 0.9995, 0.5612], ["Ga", 0.765, 0.3961, 0.8755], ["O", 0.9321, 0.6772, 0.6353], ["O", 0.0829, 0.5257, 0.6551], ["O", 0.7928, 0.5541, 0.7087], ["O", 0.2095, 0.5289, 0.8038], ["O", 0.0573, 0.223, 0.6695], ["Hf", 0.9608, 0.836, 0.6638], ["O", 0.5896, 0.854, 0.8378], ["O", 0.0382, 0.9664, 0.6853], ["O", 0.4095, 0.0702, 0.5234], ["O", 0.0399, 0.6534, 0.7286], ["O", 0.7562, 0.5448, 0.6272], ["O", 0.6229, 0.3228, 0.8675], ["O", 0.1221, 0.4768, 0.5778], ["O", 0.3056, 0.6541, 0.8683], ["O", 0.5796, 0.6764, 0.4874], ["Ga", 0.272, 0.7792, 0.6335], ["O", 0.3311, 0.847, 0.5077], ["Hf", 0.8497, 0.6515, 0.7575], ["Hf", 0.0932, 0.6618, 0.7907], ["O", 0.411, 0.4154, 0.9604], ["Hf", 0.5045, 0.4123, 0.9061], ["Hf", 0.8844, 0.2545, 0.6709], ["O", 0.5183, 0.1633, 0.8269], ["O", 0.3528, 0.8561, 0.8326], ["O", 0.5104, 0.4995, 0.6319], ["O", 0.2394, 0.6804, 0.5874], ["O", 0.5724, 0.247, 0.9442], ["O", 0.0688, 0.247, 0.5853], ["Hf", 0.1192, 0.1538, 0.8037], ["Hf", 0.9049, 0.3812, 0.7764], ["O", 0.7327, 0.7313, 0.9024], ["O", 0.9374, 0.3813, 0.5028], ["O", 0.0776, 0.6895, 0.8562], ["O", 0.3141, 0.8349, 0.9109], ["Ga", 0.9296, 0.3527, 0.9246], ["O", 0.1638, 0.5844, 0.4917], ["O", 0.195, 0.6033, 0.9463], ["O", 0.7177, 0.3482, 0.6748], ["Ga", 0.1009, 0.1412, 0.9324], ["O", 0.9607, 0.531, 0.7842], ["Hf", 0.4011, 0.9936, 0.7048], ["Hf", 0.6871, 0.8816, 0.8901], ["Hf", 0.8983, 0.5269, 0.6623], ["O", 0.4006, 0.899, 0.9917], ["O", 0.8755, 0.3705, 0.9785], ["O", 0.5361, 0.8126, 0.9158], ["Hf", 0.4836, 0.7633, 0.5294], ["O", 0.1253, 0.109, 0.9881], ["Ga", 0.4944, 0.8916, 0.6271], ["Hf", 0.0043, 0.0769, 0.5801], ["O", 0.1782, 0.3367, 0.5146], ["O", 0.3281, 0.6445, 0.6585], ["O", 0.6518, 0.121, 0.6512], ["O", 0.417, 0.7914, 0.592], ["O", 0.423, 0.2624, 0.8887], ["Ga", 0.582, 0.6245, 0.7707], ["O", 0.6707, 0.4698, 0.926], ["O", 0.9301, 0.7386, 0.8011], ["O", 0.5461, 0.9233, 0.6828], ["Hf", 0.2004, 0.3827, 0.7718], ["O", 0.865, 0.9095, 0.8852], ["Ga", 0.3153, 0.1194, 0.6156], ["Hf", 0.1757, 0.7215, 0.9055], ["Hf", 0.4487, 0.7461, 0.8654], ["Hf", 0.3489, 0.2697, 0.7065], ["O", 0.798, 0.7489, 0.5623], ["Hf", 0.2528, 0.9954, 0.5267], ["O", 0.2284, 0.0267, 0.8141], ["O", 0.2063, 0.2216, 0.74], ["O", 0.849, 0.7837, 0.7157], ["O", 0.1275, 0.7506, 0.6538], ["O", 0.2236, 0.1009, 0.9057], ["O", 0.9653, 0.0646, 0.9237], ["O", 0.2737, 0.3348, 0.6508], ["O", 0.5578, 0.5307, 0.728], ["Hf", 0.109, 0.3633, 0.6288], ["O", 0.2438, 0.9792, 0.7307], ["O", 0.3471, 0.4598, 0.5837], ["Hf", 0.6366, 0.5055, 0.6767], ["O", 0.9868, 0.9036, 0.6047], ["O", 0.6265, 0.6371, 0.9813], ["O", 0.913, 0.9797, 0.814], ["O", 0.6355, 0.2548, 0.7582], ["O", 0.2375, 0.267, 0.8228], ["Hf", 0.5546, 0.1469, 0.8952], ["Hf", 0.0839, 0.6349, 0.5994], ["O", 0.4653, 0.6501, 0.809], ["Hf", 0.6775, 0.2302, 0.8147], ["O", 0.6097, 0.7685, 0.7489], ["O", 0.4627, 0.1464, 0.7171], ["O", 0.0525, 0.7937, 0.9452], ["O", 0.7037, 0.9659, 0.756], ["O", 0.6433, 0.8706, 0.6102], ["Hf", 0.4097, 0.6096, 0.6007], ["Ga", 0.5826, 0.8922, 0.7822], ["O", 0.0723, 0.9461, 0.5295], ["O", 0.885, 0.131, 0.6225], ["O", 0.8329, 0.1723, 0.8006], ["O", 0.0589, 0.2868, 0.9416], ["Hf", 0.7439, 0.0252, 0.6167], ["O", 0.2413, 0.7128, 0.7522], ["O", 0.6719, 0.1022, 0.4827], ["Hf", 0.6872, 0.8337, 0.6979], ["O", 0.5106, 0.5924, 0.8951], ["Hf", 0.6996, 0.6967, 0.6049], ["Hf", 0.8777, 0.0993, 0.8676], ["O", 0.1169, 0.8978, 0.8796], ["O", 0.4392, 0.0263, 0.608], ["O", 0.0244, 0.0953, 0.7543]]}, "structure_after_r2scan": {"lattice_angstrom": [[12.012, 0.0, 0.0], [0.0, 12.012, 0.0], [0.0, 0.0, 32.25]], "sites_fractional": [["In", 0.0156, 0.0177, 0.4712], ["In", 0.2556, 0.2615, 0.4642], ["In", 0.0076, 0.4842, 0.4646], ["In", 0.2289, 0.7244, 0.4673], ["In", 0.5177, 0.0183, 0.4685], ["In", 0.7707, 0.2485, 0.4662], ["In", 0.4774, 0.515, 0.4725], ["In", 0.7169, 0.7562, 0.4658], ["P", 0.126, 0.3711, 0.4141], ["As", 0.3815, 0.1291, 0.42], ["P", 0.1182, 0.8695, 0.4235], ["As", 0.3697, 0.6276, 0.4165], ["P", 0.6247, 0.3809, 0.4296], ["As", 0.8854, 0.1203, 0.4176], ["P", 0.6154, 0.882, 0.4152], ["As", 0.8688, 0.6253, 0.4271], ["In", 0.0046, 0.2489, 0.3702], ["In", 0.2448, 0.996, 0.3755], ["In", 0.9989, 0.7463, 0.3751], ["In", 0.2449, 0.5002, 0.371], ["In", 0.5118, 0.2563, 0.375], ["In", 0.7462, 0.9998, 0.3722], ["In", 0.5025, 0.75, 0.3713], ["In", 0.7448, 0.4995, 0.3765], ["P", 0.125, 0.125, 0.3259], ["As", 0.375, 0.375, 0.3259], ["P", 0.125, 0.625, 0.3259], ["As", 0.375, 0.875, 0.3259], ["P", 0.625, 0.125, 0.3259], ["As", 0.875, 0.375, 0.3259], ["P", 0.625, 0.625, 0.3259], ["As", 0.875, 0.875, 0.3259], ["In", 0.004, 0.0, 0.2793], ["In", 0.246, 0.25, 0.2793], ["In", 0.004, 0.5, 0.2793], ["In", 0.246, 0.75, 0.2793], ["In", 0.504, 0.0, 0.2793], ["In", 0.746, 0.25, 0.2793], ["In", 0.504, 0.5, 0.2793], ["In", 0.746, 0.75, 0.2793], ["P", 0.125, 0.375, 0.2328], ["As", 0.375, 0.125, 0.2328], ["P", 0.125, 0.875, 0.2328], ["As", 0.375, 0.625, 0.2328], ["P", 0.625, 0.375, 0.2328], ["As", 0.875, 0.125, 0.2328], ["P", 0.625, 0.875, 0.2328], ["As", 0.875, 0.625, 0.2328], ["In", 0.004, 0.25, 0.1862], ["In", 0.246, 0.0, 0.1862], ["In", 0.004, 0.75, 0.1862], ["In", 0.246, 0.5, 0.1862], ["In", 0.504, 0.25, 0.1862], ["In", 0.746, 0.0, 0.1862], ["In", 0.504, 0.75, 0.1862], ["In", 0.746, 0.5, 0.1862], ["P", 0.125, 0.125, 0.1397], ["As", 0.375, 0.375, 0.1397], ["P", 0.125, 0.625, 0.1397], ["As", 0.375, 0.875, 0.1397], ["P", 0.625, 0.125, 0.1397], ["As", 0.875, 0.375, 0.1397], ["P", 0.625, 0.625, 0.1397], ["As", 0.875, 0.875, 0.1397], ["In", 0.9971, 0.0045, 0.0917], ["In", 0.2451, 0.2533, 0.0925], ["In", 0.0066, 0.5009, 0.0908], ["In", 0.2475, 0.7455, 0.0937], ["In", 0.5037, 0.0035, 0.093], ["In", 0.7452, 0.2479, 0.0917], ["In", 0.5031, 0.5013, 0.0929], ["In", 0.7536, 0.7425, 0.0923], ["P", 0.1391, 0.3847, 0.0431], ["As", 0.38, 0.1347, 0.0455], ["P", 0.1207, 0.8681, 0.0504], ["As", 0.3689, 0.6175, 0.0448], ["P", 0.6212, 0.3751, 0.0466], ["As", 0.8642, 0.1228, 0.0417], ["P", 0.6308, 0.8777, 0.05], ["As", 0.8638, 0.6055, 0.0418], ["In", 0.006, 0.2574, 0.0051], ["In", 0.2443, 0.9979, 0.0097], ["In", 0.9828, 0.756, 0.0067], ["In", 0.2677, 0.4918, 0.9882], ["In", 0.486, 0.2775, 0.998], ["In", 0.7379, 0.9853, 0.9946], ["In", 0.5147, 0.7431, 0.0097], ["In", 0.7347, 0.4713, 0.99], ["O", 0.687, 0.0698, 0.8615], ["O", 0.019, 0.1334, 0.8527], ["O", 0.0073, 0.6855, 0.5506], ["O", 0.3559, 0.3252, 0.7656], ["O", 0.9617, 0.1297, 0.5219], ["O", 0.8761, 0.4523, 0.89], ["O", 0.4002, 0.2186, 0.5928], ["O", 0.6345, 0.0763, 0.5693], ["O", 0.1066, 0.8163, 0.7979], ["O", 0.0352, 0.2959, 0.7861], ["O", 0.3496, 0.4001, 0.4912], ["Ga", 0.4249, 0.8988, 0.9384], ["Ga", 0.7143, 0.9843, 0.5216], ["O", 0.1911, 0.046, 0.5823], ["O", 0.1832, 0.0901, 0.4848], ["Ga", 0.6301, 0.6152, 0.9239], ["Hf", 0.5927, 0.2171, 0.6972], ["Ga", 0.4874, 0.1022, 0.5686], ["Hf", 0.1792, 0.5985, 0.6987], ["Hf", 0.108, 0.0774, 0.7039], ["Hf", 0.9803, 0.8248, 0.8427], ["O", 0.8444, 0.1394, 0.7179], ["Ga", 0.0167, 0.2749, 0.5279], ["Hf", 0.3869, 0.2657, 0.8273], ["O", 0.8206, 0.8767, 0.4953], ["Hf", 0.26, 0.8565, 0.7776], ["O", 0.428, 0.9128, 0.7602], ["Ga", 0.9483, 0.9, 0.935], ["O", 0.5769, 0.8939, 0.5151], ["Hf", 0.2578, 0.9579, 0.8728], ["Ga", 0.3977, 0.3555, 0.6225], ["O", 0.2673, 0.1055, 0.6715], ["O", 0.4294, 0.0095, 0.8989], ["O", 0.4648, 0.3127, 0.6745], ["O", 0.4096, 0.4225, 0.8467], ["O", 0.652, 0.9843, 0.9373], ["O", 0.7634, 0.3536, 0.8123], ["Ga", 0.3353, 0.5441, 0.827], ["O", 0.9016, 0.3644, 0.7093], ["O", 0.8672, 0.8753, 0.9822], ["Hf", 0.9199, 0.8228, 0.5479], ["O", 0.829, 0.2341, 0.8912], ["O", 0.2112, 0.4404, 0.7186], ["O", 0.7917, 0.8932, 0.6571], ["O", 0.7072, 0.6002, 0.7921], ["O", 0.5541, 0.6501, 0.5743], ["O", 0.9125, 0.363, 0.6299], ["Hf", 0.85, 0.0256, 0.7625], ["Hf", 0.238, 0.4763, 0.5307], ["O", 0.3387, 0.8684, 0.6609], ["O", 0.3782, 0.6078, 0.5278], ["O", 0.6299, 0.6893, 0.6674], ["O", 0.8276, 0.9811, 0.5627], ["Ga", 0.7583, 0.3757, 0.8711], ["O", 0.9203, 0.6587, 0.6366], ["O", 0.068, 0.504, 0.6556], ["O", 0.7769, 0.5437, 0.709], ["O", 0.1973, 0.5131, 0.8036], ["O", 0.0406, 0.2057, 0.6682], ["Hf", 0.9472, 0.8171, 0.6635], ["O", 0.5771, 0.8403, 0.8382], ["O", 0.024, 0.9469, 0.6859], ["O", 0.3984, 0.0588, 0.5244], ["O", 0.0323, 0.6314, 0.7285], ["O", 0.7403, 0.5342, 0.6279], ["O", 0.6151, 0.3077, 0.866], ["O", 0.1046, 0.4605, 0.5773], ["O", 0.2939, 0.6385, 0.8685], ["O", 0.5706, 0.6709, 0.4881], ["Ga", 0.262, 0.7609, 0.6331], ["O", 0.3218, 0.8376, 0.5078], ["Hf", 0.8346, 0.6342, 0.7586], ["Hf", 0.083, 0.6467, 0.7898], ["O", 0.4058, 0.4043, 0.9602], ["Hf", 0.4978, 0.3993, 0.9057], ["Hf", 0.8536, 0.2312, 0.6678], ["O", 0.5071, 0.1496, 0.826], ["O", 0.341, 0.8386, 0.8322], ["O", 0.4969, 0.4865, 0.6312], ["O", 0.2262, 0.6576, 0.5868], ["O", 0.5663, 0.2334, 0.9441], ["O", 0.0534, 0.2302, 0.5824], ["Hf", 0.1108, 0.136, 0.8047], ["Hf", 0.8913, 0.3593, 0.7707], ["O", 0.7217, 0.717, 0.9006], ["O", 0.9129, 0.3531, 0.4963], ["O", 0.0652, 0.67, 0.8573], ["O", 0.3067, 0.8185, 0.9112], ["Ga", 0.917, 0.3386, 0.9236], ["O", 0.1508, 0.5765, 0.4905], ["O", 0.1874, 0.592, 0.9478], ["O", 0.6941, 0.3421, 0.6775], ["Ga", 0.0913, 0.1283, 0.9325], ["O", 0.9425, 0.5088, 0.7818], ["Hf", 0.3874, 0.9818, 0.7049], ["Hf", 0.6751, 0.8685, 0.8905], ["Hf", 0.8825, 0.5043, 0.6629], ["O", 0.3933, 0.893, 0.992], ["O", 0.8693, 0.3631, 0.9778], ["O", 0.5266, 0.7988, 0.917], ["Hf", 0.4753, 0.7572, 0.5296], ["O", 0.1186, 0.1045, 0.9887], ["Ga", 0.4799, 0.8788, 0.6281], ["Hf", 0.9962, 0.0599, 0.5787], ["O", 0.1522, 0.3337, 0.5116], ["O", 0.3165, 0.6259, 0.6579], ["O", 0.6848, 0.1288, 0.6576], ["O", 0.4003, 0.7788, 0.5923], ["O", 0.4156, 0.2484, 0.889], ["Ga", 0.5671, 0.6125, 0.7715], ["O", 0.6582, 0.456, 0.9269], ["O", 0.9226, 0.7205, 0.8003], ["O", 0.5415, 0.9238, 0.6823], ["Hf", 0.1865, 0.3662, 0.7733], ["O", 0.8541, 0.8934, 0.8872], ["Ga", 0.2997, 0.11, 0.6159], ["Hf", 0.1662, 0.7058, 0.9058], ["Hf", 0.438, 0.7314, 0.8662], ["Hf", 0.3222, 0.261, 0.7054], ["O", 0.7855, 0.7368, 0.562], ["Hf", 0.2429, 0.9868, 0.5254], ["O", 0.2228, 0.0122, 0.8146], ["O", 0.1905, 0.2033, 0.7408], ["O", 0.8371, 0.772, 0.7174], ["O", 0.118, 0.7308, 0.6539], ["O", 0.214, 0.0814, 0.9071], ["O", 0.9567, 0.0502, 0.9245], ["O", 0.2531, 0.3168, 0.6475], ["O", 0.5417, 0.5191, 0.7288], ["Hf", 0.0858, 0.3413, 0.6286], ["O", 0.2314, 0.963, 0.7302], ["O", 0.335, 0.447, 0.5818], ["Hf", 0.6208, 0.5005, 0.677], ["O", 0.9766, 0.8858, 0.6044], ["O", 0.6244, 0.6287, 0.9808], ["O", 0.9055, 0.9569, 0.8165], ["O", 0.6332, 0.2277, 0.7554], ["O", 0.2236, 0.2553, 0.824], ["Hf", 0.5455, 0.1329, 0.8957], ["Hf", 0.0698, 0.6162, 0.6002], ["O", 0.4523, 0.636, 0.8098], ["Hf", 0.6668, 0.2078, 0.8136], ["O", 0.5939, 0.7558, 0.7494], ["O", 0.4424, 0.1376, 0.716], ["O", 0.0432, 0.7813, 0.9458], ["O", 0.6941, 0.95, 0.756], ["O", 0.6253, 0.8605, 0.608], ["Hf", 0.3993, 0.5958, 0.599], ["Ga", 0.5693, 0.8802, 0.7828], ["O", 0.0594, 0.9345, 0.5292], ["O", 0.8784, 0.1105, 0.6211], ["O", 0.8216, 0.1453, 0.803], ["O", 0.0483, 0.2745, 0.9398], ["Hf", 0.7328, 0.011, 0.6164], ["O", 0.2303, 0.6949, 0.7515], ["O", 0.6729, 0.1001, 0.4857], ["Hf", 0.6751, 0.8243, 0.7], ["O", 0.5001, 0.5794, 0.8951], ["Hf", 0.6884, 0.6881, 0.6057], ["Hf", 0.8683, 0.0805, 0.8679], ["O", 0.1099, 0.8784, 0.8792], ["O", 0.4263, 0.0171, 0.6111], ["O", 0.0233, 0.0631, 0.7583]]}, "definitions": "The barrier for holes is the channel's valence edge less the insulator's, and that for electrons is the insulator's conduction edge less the channel's. By our own rule, the glass's valence edge passes over one filled level for every 20 anions, which in oxides usually puts it 0.2 to 0.7 eV under the highest, and with nitrogen can put it further. Its conduction edge passes over up to as many empty levels that are spread over fewer than ten atoms.", "run_times": ["r²SCAN and HSE06 on the channel's crystal in our DFT code (8 atoms): 118 s on 16 vCPUs (AMD EPYC).", "melt, quench and vibrations of the glass with PET-MAD, 6 runs (114 atoms): 1,248 to 3,515 s each on 4 vCPUs (AMD EPYC, Intel Xeon).", "r²SCAN relaxation of the glass in our DFT code, 6 runs (114 atoms): 141 to 385 s each on 16 vCPUs (AMD EPYC).", "levels of the glass in our DFT code, once with HSE06 and twice with dielectric-dependent PBE0, 6 runs (114 atoms): 635 to 1,113 s each on 16 vCPUs (AMD EPYC, Intel Xeon).", "melt and quench of the insulator on the channel with PET-MAD, 10 runs (251 atoms): 736 to 4,495 s each on 16 vCPUs (AMD EPYC, Intel Xeon).", "r²SCAN relaxation of the stack in our DFT code, 10 runs (251 atoms): 392 to 1,135 s each on 16 vCPUs (AMD EPYC, Intel Xeon)."]}